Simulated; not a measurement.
{"formula": "C12H12CrO6", "space_group": "R3", "property": "band gap under pressure", "method": {"name": "r²SCAN+rVV10, from cells of slightly less and more volume with the shape and atoms relaxed, at 0 K", "program": "dft", "known_error": "In our tests of r²SCAN on nine mostly stiff crystals without moments, the gap's dE/d ln V was on average 1.0 eV from the measured one and its dE/dP 7 meV per GPa, though a soft crystal's error per GPa can be many times that."}, "notes": ["Its molecules, chains or layers are only weakly bound to one another, so the modulus, and any slope per GPa, is rough.", "The remaining notes are on the crystal's structure and ground state.", "In a crystal of molecules, the gap in r²SCAN+rVV10 was typically 35 to 45% narrower than by G₀W₀ in our tests."], "caution": "Some of these results are doubtful; see the notes after them.", "values": {"gap_slope_with_pressure_meV_per_GPa": 31.8, "gap_slope_with_log_volume_eV": -0.44, "least_direct_gap_slope_with_log_volume_eV": -0.52, "hydrostatic_bulk_modulus_GPa": 13.8}, "structure": {"cell": {"a": 12.282, "c": 6.762}, "sites": [["Cr", "3a", 0, 0, -0.0056], ["H", "9b", 0.0087, 0.317, 0.3331], ["H", "9b", 0.0226, 0.5705, 0.8225], ["H", "9b", 0.0325, 0.5417, 0.075], ["H", "9b", 0.2136, 0.7805, 0.9079], ["C", "9b", 0.043, 0.906, 0.8408], ["C", "9b", 0.0641, 0.1327, 0.251], ["C", "9b", 0.0593, 0.5285, 0.9262], ["C", "9b", 0.1321, 0.0676, 0.2507], ["O", "9b", 0.0033, 0.399, 0.8835], ["O", "9b", 0.0712, 0.8438, 0.7492]], "relaxed_in": "r²SCAN+rVV10", "starting_structure": "a measured one from the Crystallography Open Database"}, "ground_state": {"method": "r²SCAN+rVV10", "program": "dft", "energy_above_hull_meV_per_atom": 294, "band_gap_eV": 3.55, "magnetic_order": "none"}, "notes_on_the_results": {"notes": ["With 2% less and more volume (steps of 0.02 in ln V), and the shape and atoms relaxed, the pressure changes by +0.30 and −0.25 GPa, which is a bulk modulus of 13.8 GPa. Each 1% of volume changes a by 0.35% and c by 0.30%.", "The r²SCAN+rVV10 gap changes by +9 meV when squeezed and by −9 meV when stretched, so dE/d ln V is −0.44 eV and dE/dP is 31.8 meV per GPa.", "The least direct gap changes by +11 meV when squeezed and by −10 meV when stretched, so its dE/d ln V is −0.52 eV and its dE/dP is 38.0 meV per GPa.", "A slope of under 1 eV in the volume is within the method's error, so even its sign is unsure.", "The remaining notes are on the crystal's structure and ground state.", "Its volume ends 8% smaller than in the measured structure from which it began. The calculation leaves out thermal and zero-point expansion."]}, "run_times": {"this_property": ["r²SCAN+rVV10 relaxation in a fixed cell, 7 runs (31 atoms, 135 k-points): from 9 s (1 step) to 28 s (8 steps) on 16 vCPUs, summing to 1.8 min.", "r²SCAN+rVV10 single point with band energies, 3 runs (31 atoms, 32 k-points, bands at 31 k-points): 7 to 9 s each on 16 vCPUs (AMD EPYC), summing to 23 s.", "Together these used 34 vCPU-minutes."]}}